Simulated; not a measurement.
{"fragment": "Al", "formula": "Al", "covered_by": "Al*, 25 in the cell, or 14.3 a nm²", "face": "Mo(110)", "about": "Part of a network of reactions for the thermal atomic layer deposition of Mo on itself. The slab was cut from the crystal at rev-vdW-DF2's lattice (a = 3.149 Å), and is 6.7 Å thick, with its lowest 50% of atoms held. In rev-vdW-DF2's tests of this slab with Cl, CO and an adatom, a finer k-mesh than the energies' moved an energy of adsorption by up to 0.03 eV (1.5%), a wider cell (where the site was the same) by 0.02 eV (0.8%), and more held layers by 0.02 eV (0.9%), where the percentages are of those energies' mean size. ", "method": "Plane-wave PAW DFT in our DFT code. rev-vdW-DF2 made the structures and vibrations, from starts that learned potentials proposed, and r²SCAN+rVV10, optB88-vdW and RPBE are single points on those structures. optB88-vdW is close kin to rev-vdW-DF2, so their agreement shows little. RPBE has no dispersion, so it binds large fragments too weakly, to the slab and to each other. A star marks what is adsorbed. Energies are electronic, with no zero-point energy unless they say so. PET-MAD ran with D3 dispersion. The slab is Mo100, with its lowest 50 atoms held, in a cell of 1.75 nm² by 25 Å, with a dipole correction. Its k-mesh is 2×2 shifted for structures and 3×3 for energies, which are extrapolated from a Gaussian smearing of 0.2 eV. Each energy had a search for lower electronic states. rev-vdW-DF2's also tested for a magnet, and the other methods have spin only where it found one. In a bond or a structure the slab's atoms are marked (s) and the layer's (l), and z is from the slab's highest atom under the layer alone. Atoms count as bonded within 1.22 times the sum of their covalent radii plus 0.1 Å, and hollows of different stacking aren't told apart. Wavenumbers are with the slab held still, so by the reduced mass the stretch of a bond to one of its atoms is too low, by up to about half where that atom is much the lighter. The layer is held still too, so the stretch of a heavy atom's bond to one of its light atoms can be several times too low. The layer serves as the surface. Its atoms stay near their places in the lowest arrangement found in which all touch the slab, and none of the slab's moves by over about 1.8 Å. Each energy is taken against that layer alone. Whatever the equation names is added to the whole layer. Whether such a layer would form, or last at a process's temperature, isn't tested here.", "the_layer_alone_in_rev-vdW-DF2": {"copies_by_their_bonds": {"Al to 3 Mo": 25}, "contacts_of_bonding_length_between_copies": {"Al–Al": 75}}, "known_errors": ["Against 9 binding energies of H, O and small molecules on Ru, Rh and Ir, derived from measurements, the mean absolute error was 0.33 eV (29% of the mean size) in rev-vdW-DF2, 0.49 (43%) in r²SCAN+rVV10, 0.33 (29%) in optB88-vdW and 0.29 (25%) in RPBE. In rev-vdW-DF2, all of them were too strong. RPBE's error is mostly that of NH₃ and two alkanes, which it binds too weakly or not at all. In rev-vdW-DF2, 7 differences between them of over 0.2 eV (0.61 on average) were 25% off, and 100% had the right sign. So rev-vdW-DF2 missed our pass mark (0.2 eV and 25%, with differences under 50% off and 85% right in sign). Trends between faces are barely tested. No measured case had a halogen, a precursor or a large ligand, or was on Mo or a compound.", "That check is of clean faces. Among spectators only two values were checked, water's binding among O on Ru and CO's barrier to burning among O on Rh (with 0.44 of a layer, against the measured 0.5), and the mean absolute error was 0.18 eV (20% of the mean size) in rev-vdW-DF2, 0.33 (37%) in r²SCAN+rVV10, 0.18 (21%) in optB88-vdW and 0.27 (30%) in RPBE. These are too few for a pass.", "A lower arrangement may exist. A fragment that is no step's reactant has seldom had such a start.", "Of 161 random states and tops on covered faces, a search twice as long from another seed found one lower by over 0.1 eV for 29 (18%), by 1.12 eV at most, and only a higher one for 25. It found one for 1 of the 2 that had none.", "In 14 random cases with no spin in the narrower cells, VASP's r²SCAN+rVV10 gave the saddles' heights over their two ends within 0.008 eV of this program's on average (1.0% of their mean size), and 0.04 eV at worst."], "search": "The learned potential PET-MAD relaxed 32 starts. Another learned potential relaxed the lowest again, with more starts. DFT relaxed 1 of the proposed structures.", "reaction": "Al(solid) → Al*", "its_energy_eV": {"covered": {"rev-vdW-DF2": -0.02, "r²SCAN+rVV10": -0.08, "optB88-vdW": -0.07, "RPBE": 0.04, "range": "0.12 eV, of values near zero (0.06 eV without RPBE)", "signs": "differ, but only by RPBE's"}, "clean": {"rev-vdW-DF2": -0.53, "r²SCAN+rVV10": -0.48, "optB88-vdW": -0.6, "RPBE": -0.36}}, "rise_from_the_clean_face_eV": {"rev-vdW-DF2": 0.51, "r²SCAN+rVV10": 0.4, "optB88-vdW": 0.52, "RPBE": 0.39, "range": "0.13 eV, 29% of their mean size (0.12 eV without RPBE)", "signs": "agree"}, "in_rev-vdW-DF2": {"bonded": "Al to 4 Al", "bonded_on_the_clean_face": "Al to 4 Mo", "bonds_to_the_slab_Å": {"Al1–Al(l)": [2.59, 2.59, 2.67, 2.71]}, "bader_charge_e": 0.1, "work_function_eV": {"the_layer_alone": 4.58, "with_it": 4.5}, "wavenumbers_cm-1": "175 217 224", "structure_Å": "Al1 0.00 0.00 4.03; Al(l) -1.08 -1.54 2.25; Al(l) 1.66 -1.18 2.24; Al(l) 1.10 1.53 2.25; Al(l) -1.70 1.20 2.35"}, "notes": ["Some of the clean face's values are from a cell of another width."], "run_times": ["a search for a fragment's layers with the learned potential PET-MAD (129 atoms): 884 s on 16 vCPUs (AMD EPYC).", "anneals by molecular dynamics, and relaxations with a learned potential, and not DFT (125 atoms): 42 s on one shared H100.", "relaxations with a learned potential, and not DFT, 2 runs (125 to 126 atoms): 1 to 2 s each on one shared H100.", "rev-vdW-DF2 relaxation of a slab in our DFT code, 3 runs (125 to 126 atoms): 83 to 190 s each on 16 vCPUs (AMD EPYC, Intel Xeon).", "rev-vdW-DF2 single point on a slab in our DFT code, with a search for lower electronic states, 4 runs (125 to 126 atoms): 55 to 883 s each on 16 vCPUs (AMD EPYC, Intel Xeon).", "a search for a fragment's poses with the learned potential PET-MAD (126 atoms): 51 s on 16 vCPUs (Intel Xeon).", "r²SCAN+rVV10 single point on a slab in our DFT code, with a search for lower electronic states, 2 runs (125 to 126 atoms): 252 to 418 s each on 16 vCPUs (AMD EPYC, Intel Xeon).", "optB88-vdW single point on a slab in our DFT code, with a search for lower electronic states, 2 runs (125 to 126 atoms): 105 to 276 s each on 16 vCPUs (AMD EPYC, Intel Xeon).", "RPBE single point on a slab in our DFT code, with a search for lower electronic states, 2 runs (125 to 126 atoms): 75 to 96 s each on 16 vCPUs (AMD EPYC).", "rev-vdW-DF2 force constants of an adsorbate by finite differences in our DFT code (126 atoms): 330 s on 16 vCPUs (Intel Xeon)."]}